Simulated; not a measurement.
{"formula": "BaZrH2Cl8", "space_group": "P-1", "property": "effective masses", "method": {"name": "r²SCAN+rVV10 without spin–orbit coupling or phonons, as the bare bands' conductivity masses, averaged over each edge's carriers at 300 K", "program": "The DFT code and BoltzTraP2 26.3.1", "known_error": "We have no test on bands as narrow as its holes', whose masses depend strongly on the functional, and whose real carriers often hop as small polarons, while in our tests the electrons' masses of 12 semiconductors were 8% off HSE06's."}, "notes": ["A carrier's mass is the harmonic mean over directions.", "The distance to the next band is the least at one k-point, among the states within 0.1 eV of the edge.", "Values are capped at 50 mₑ. A heavier mass is only rough, and the interpolation's noise can make it far too light.", "Coordinates of k are in the reciprocal axes of the conventional cell.", "The remaining notes are on the crystal's structure and ground state.", "The gap of a halide in r²SCAN+rVV10 is typically 25 to 35% too narrow, by our tests."], "structure": {"cell": {"a": 6.156, "b": 6.571, "c": 8.585, "alpha": 83.2, "beta": 67.36, "gamma": 78.21}, "sites": [["Ba", "1a", 0, 0, 0], ["Zr", "1b", 0, 0, 0.5], ["H", "2i", 0.2815, 0.5838, 0.7235], ["Cl", "2i", 0.2305, 0.1345, 0.6325], ["Cl", "2i", 0.2252, 0.6488, 0.5091], ["Cl", "2i", 0.2934, 0.0681, 0.2088], ["Cl", "2i", 0.2991, 0.5458, 0.8756]], "relaxed_in": "r²SCAN+rVV10", "starting_structure": "a calculated one from the Alexandria database"}, "values": {"electron_mass_mₑ": 2.4, "electron_masses_by_direction_mₑ": {"at 11° from c": 1.3, "at 11° from a": 1.9, "normal to the ac plane": "over 50"}, "electron_density_of_states_mass_mₑ": 3.6, "effective_density_of_conduction_states_at_300_K_per_cm3": 1.7e+20, "conduction_bottom_at": "zone-boundary point k = (0.5, 0, 0)", "distance_to_the_next_conduction_band_eV": 0.19, "hole_mass_mₑ": 3.7, "hole_masses_by_direction_mₑ": {"at 4° from the normal to the ac plane": 2.0, "at 3° from a": 3.5, "normal to the ab plane": 33}, "hole_density_of_states_mass_mₑ": 7.4, "effective_density_of_valence_states_at_300_K_per_cm3": 5e+20, "valence_top_at": "Γ", "distance_to_the_next_valence_band_eV": 0.07}, "ground_state": {"method": "r²SCAN+rVV10", "program": "dft", "energy_above_hull_meV_per_atom": 47, "magnetic_order": "none"}, "notes_on_the_results": {"notes": ["Electrons, whose edge lies at the zone-boundary point k = (0.5, 0, 0): 1.34 mₑ at 11° from c, 1.90 at 11° from a and 140 normal to the ac plane, with a harmonic mean of 2.35. Their density-of-states mass, with all bands and valleys, is 3.62 mₑ. At the edge's own wavevector, the next band lies 0.31 eV higher. Among the states within 0.1 eV of the edge, that vertical distance falls to about 0.19 eV."]}, "run_times": {"this_property": ["r²SCAN+rVV10 single point with band energies, 5 runs (12 atoms, 40 k-points): from 8 s (bands at 268 k-points) to 31 s (bands at 320 k-points) on 16 vCPUs, summing to 1.7 min.", "BoltzTraP2, band interpolation and Boltzmann transport (12 atoms, 7 bands, 625 irreducible k-points): 8 s on 4 vCPUs (AMD EPYC).", "Together these used 27 vCPU-minutes."]}}